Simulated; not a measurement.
{"material": "amorphous Al₅₇Ca₄₃ oxynitride with 13% N", "family": "silicate glasses and oxynitrides", "design": {"base": "Al", "second": "Ca", "second_percent": 43, "third": null, "third_percent": 0, "fourth": null, "fourth_percent": 0, "nitrogen": 13}, "nominal_atomic_percent": {"Al": 25.83, "Ca": 19.49, "N": 7.11, "O": 47.57}, "method": "One cell of this glass, which learned potentials quenched from the melt and DFT then relaxed. One cell's values scatter about the glass's. Springs kept the hot anions from pairing. So fast a quench leaves more disorder than a real glass has, and the composition may really crystallise or unmix. VASP then calculated the cells in r²SCAN+rVV10 at one k-point, without spin. A cell counts as relaxed if no force is over 0.15 eV/Å. A learned potential proposes how the ions follow a strain or a field, and directions in which it slides are pinned. That can leave one cell's modulus a fifth too high. The moduli are Voigt's averages, an upper bound. Neighbours are counted within 1.32 times the cation's usual distance to its three nearest anions, and their means are over the cations. The mean bond length averages each kind of bond's median. The formation energy is from the elements' crystals and molecules, whose runs had their own cutoff and k-meshes, with no correction. The electrons' responses are plain r²SCAN's. The spectrum is of independent electrons on a finer mesh, with the empty bands raised by HSE06's shift. Tauc's line is fitted where α is 30,000 to 200,000 per cm, and no gap is given where it ends well below the cells' lowest transitions. The index is at 633 nm, from ε∞ in a finite field, with that spectrum's dispersion.", "check_against_measurements": {"summary": "Against measurements on dense films and bulk glasses of oxides and oxynitrides, this method's mean error, and its root-mean-square error in a change, were: density 1% low and 5% (45 cases); Young's modulus 18% low and 21% (29 cases); index 1% high and 3% (34 cases); dielectric constant κ 3% low and 37% (76 cases); Tauc gap 13% low and 23% (31 cases, and 1 with no value). Over amorphous materials of all sorts, they were 1% high and 2% for 50 bond lengths, and 1% high and 13% for 53 coordination numbers. No formation energy or thermal conductivity was compared.", "properties": {"density": {"bar": "met", "least_change_taken_as_resolved": "12%"}, "Young's modulus": {"bar": "missed, with an error in a change of 21% (23% among films), against a bar of 11% and 64% for predicting no change", "least_change_taken_as_resolved": "26%"}, "refractive index": {"bar": "missed, with an error in a change of 4.1% among films, against a bar of 3.5% and 19% for predicting no change", "least_change_taken_as_resolved": "7%"}, "dielectric constant κ": {"bar": "missed, with an error in a change of 37% (45% among films), against a bar of 15% and 90% for predicting no change", "least_change_taken_as_resolved": "45%"}, "Tauc gap": {"bar": "missed, with an error in a change of 23%, against a bar of 9% and 39% for predicting no change", "least_change_taken_as_resolved": "26%"}, "mean bond length": {"bar": "missed, with an error in a change of 2.7% among films, against a bar of 2% and 22% for predicting no change", "least_change_taken_as_resolved": "4%"}, "mean coordination number": {"bar": "missed, with an error in a change of 13% (15% among films), against a bar of 10% and 69% for predicting no change", "least_change_taken_as_resolved": "17%"}}}, "atoms_in_the_cell": {"Al": 25, "Ca": 19, "N": 7, "O": 46}, "density_g_per_cm3": 2.972, "youngs_modulus_gpa": 110.488, "mean_coordination": 4.773, "mean_bond_length_angstrom": 2.094, "formation_energy_ev_per_atom": -2.984, "static_dielectric_constant": 10.578, "refractive_index": 1.771, "tauc_gap_ev": 4.55, "bulk_modulus_gpa": 81.869, "shear_modulus_gpa": 43.326, "electronic_dielectric_constant": 3.057, "hse06_gap_between_levels_at_gamma_ev": 3.633, "failures": [], "structure_from_the_learned_potential": {"cubic_cell_side_angstrom": 10.834, "positions_angstrom": {"Al": [[4.497, 6.57, 5.931], [1.541, 6.542, 4.851], [7.08, 6.576, 1.277], [10.188, 0.839, 6.418], [6.147, 9.724, 9.852], [4.618, 2.127, 3.077], [6.86, 0.605, 1.666], [10.206, 2.853, 8.833], [2.812, 9.838, 9.275], [9.284, 2.685, 1.08], [4.101, 0.622, 0.542], [2.102, 4.459, 8.694], [2.081, 6.929, 7.706], [5.147, 3.925, 7.691], [10.405, 3.594, 4.09], [0.999, 0.335, 0.764], [1.741, 8.563, 2.216], [7.833, 4.651, 9.611], [8.487, 3.209, 6.101], [8.468, 7.532, 8.571], [4.654, 1.083, 8.438], [5.416, 1.864, 5.589], [0.625, 8.63, 9.874], [4.465, 8.271, 0.843], [2.248, 6.424, 0.179]], "Ca": [[8.853, 10.438, 8.811], [10.142, 8.741, 5.573], [7.481, 3.855, 3.076], [1.616, 3.219, 1.665], [10.22, 6.225, 2.822], [5.226, 6.635, 9.116], [8.774, 8.958, 1.889], [10.325, 5.358, 10.776], [2.499, 3.758, 5.23], [2.948, 0.075, 5.82], [7.494, 6.624, 4.866], [4.238, 5.856, 2.697], [0.154, 0.833, 3.578], [6.541, 9.269, 6.782], [7.718, 0.721, 4.825], [5.463, 9.457, 3.458], [4.833, 4.041, 0.071], [7.098, 1.907, 9.824], [10.141, 5.618, 6.749]], "N": [[9.017, 3.319, 10.188], [9.769, 3.89, 2.354], [5.071, 0.661, 2.046], [4.283, 9.728, 10.456], [4.019, 6.566, 0.338], [9.628, 2.089, 5.117], [6.883, 8.343, 8.939]], "O": [[1.898, 8.464, 8.667], [8.834, 10.438, 6.503], [7.306, 10.641, 0.067], [8.89, 5.902, 9.014], [10.491, 1.376, 1.108], [1.604, 6.078, 9.366], [6.463, 3.867, 8.833], [3.23, 6.02, 4.767], [4.031, 3.585, 2.226], [1.233, 7.897, 0.556], [7.597, 10.486, 2.925], [4.718, 1.759, 10.09], [6.513, 5.828, 2.785], [0.456, 5.145, 4.66], [0.942, 3.407, 9.408], [0.686, 10.779, 5.634], [1.154, 7.603, 3.526], [6.193, 8.178, 1.352], [8.636, 7.472, 6.798], [5.357, 5.126, 6.455], [1.823, 5.041, 7.085], [1.161, 2.743, 3.781], [1.208, 10.297, 10.102], [1.012, 7.361, 6.327], [6.123, 2.392, 3.996], [7.565, 2.187, 1.363], [6.728, 5.432, 10.8], [8.621, 4.628, 5.03], [5.484, 0.034, 5.483], [9.429, 3.685, 7.493], [2.485, 1.197, 0.911], [6.178, 0.164, 8.501], [9.841, 8.499, 9.324], [3.296, 0.08, 8.02], [9.028, 7.904, 3.84], [4.536, 2.335, 7.167], [3.75, 1.921, 4.671], [6.993, 2.357, 6.392], [8.824, 6.836, 1.128], [1.403, 5.348, 1.232], [5.541, 7.789, 5.198], [3.791, 7.202, 7.399], [0.781, 10.02, 2.11], [10.245, 1.217, 8.161], [3.504, 8.605, 2.321], [3.854, 4.388, 8.88]]}}, "structure_relaxed_by_dft": {"cubic_cell_side_angstrom": 10.824, "positions_angstrom": {"Al": [[4.494, 6.568, 5.923], [1.538, 6.536, 4.846], [7.074, 6.572, 1.276], [10.173, 0.829, 6.406], [6.134, 9.719, 9.836], [4.611, 2.12, 3.072], [6.86, 0.602, 1.665], [10.199, 2.844, 8.828], [2.804, 9.829, 9.258], [9.272, 2.684, 1.078], [4.092, 0.625, 0.541], [2.108, 4.448, 8.687], [2.075, 6.917, 7.701], [5.154, 3.927, 7.682], [10.38, 3.598, 4.089], [0.992, 0.342, 0.759], [1.728, 8.556, 2.208], [7.835, 4.645, 9.608], [8.487, 3.208, 6.105], [8.459, 7.524, 8.568], [4.653, 1.082, 8.424], [5.413, 1.862, 5.587], [0.619, 8.622, 9.865], [4.46, 8.266, 0.848], [2.247, 6.419, 0.179]], "Ca": [[8.825, 10.425, 8.79], [10.13, 8.729, 5.561], [7.471, 3.852, 3.068], [1.615, 3.22, 1.672], [10.206, 6.222, 2.821], [5.219, 6.615, 9.109], [8.762, 8.948, 1.872], [10.321, 5.349, 10.774], [2.481, 3.747, 5.227], [2.937, 0.071, 5.803], [7.482, 6.605, 4.863], [4.232, 5.847, 2.698], [0.149, 0.837, 3.57], [6.547, 9.249, 6.765], [7.706, 0.725, 4.818], [5.463, 9.445, 3.463], [4.832, 4.04, 0.087], [7.087, 1.907, 9.83], [10.127, 5.624, 6.753]], "N": [[9.014, 3.318, 10.181], [9.756, 3.894, 2.346], [5.072, 0.656, 2.041], [4.28, 9.718, 10.44], [4.023, 6.562, 0.338], [9.623, 2.088, 5.116], [6.871, 8.332, 8.936]], "O": [[1.893, 8.449, 8.66], [8.818, 10.419, 6.485], [7.293, 10.632, 0.065], [8.892, 5.896, 9.008], [10.475, 1.378, 1.103], [1.599, 6.064, 9.359], [6.471, 3.863, 8.821], [3.229, 6.015, 4.764], [4.027, 3.581, 2.224], [1.228, 7.885, 0.557], [7.61, 10.484, 2.923], [4.715, 1.758, 10.078], [6.506, 5.823, 2.785], [0.453, 5.142, 4.656], [0.95, 3.39, 9.397], [0.681, 10.761, 5.621], [1.147, 7.603, 3.529], [6.184, 8.171, 1.366], [8.625, 7.46, 6.792], [5.365, 5.134, 6.451], [1.832, 5.037, 7.077], [1.148, 2.747, 3.779], [1.209, 10.286, 10.095], [1.007, 7.353, 6.324], [6.117, 2.389, 3.993], [7.555, 2.188, 1.359], [6.724, 5.417, 10.796], [8.634, 4.615, 5.015], [5.488, 0.032, 5.481], [9.441, 3.688, 7.485], [2.48, 1.199, 0.922], [6.181, 0.166, 8.49], [9.823, 8.5, 9.315], [3.296, 0.078, 8.0], [9.003, 7.89, 3.833], [4.538, 2.338, 7.162], [3.748, 1.916, 4.669], [6.986, 2.366, 6.387], [8.821, 6.828, 1.119], [1.415, 5.347, 1.244], [5.542, 7.783, 5.191], [3.787, 7.2, 7.389], [0.77, 10.013, 2.102], [10.219, 1.21, 8.147], [3.494, 8.605, 2.322], [3.864, 4.396, 8.874]]}}, "run_times": ["melt and quench on the learned potential PET-MAD-S 1.6 (with VASP's single points, to correct its pressure), 6 runs (97 to 104 atoms): 6,125 to 9,465 s each on 4 vCPUs (AMD EPYC).", "r²SCAN+rVV10 relaxation in VASP, 6 runs (97 to 104 atoms): 218 to 1,112 s each on 16 vCPUs (AMD EPYC, Intel Xeon).", "r²SCAN response to a field in VASP, 4 runs (97 to 104 atoms): 605 to 4,109 s each on 16 vCPUs (AMD EPYC, Intel Xeon).", "r²SCAN+rVV10 force constants in VASP, 4 runs (97 to 104 atoms): 380 to 732 s each on 16 vCPUs (AMD EPYC, Intel Xeon).", "r²SCAN+rVV10 elastic constants in VASP, 6 runs (97 to 104 atoms): 780 to 1,647 s each on 16 vCPUs (AMD EPYC, Intel Xeon).", "HSE06 levels in VASP, 4 runs (97 to 104 atoms): 136 to 318 s each on 16 vCPUs (AMD EPYC, Intel Xeon).", "r²SCAN optical spectrum in VASP, 4 runs (97 to 104 atoms): 473 to 1,105 s each on 16 vCPUs (AMD EPYC, Intel Xeon)."]}